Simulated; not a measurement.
{"fragment": "CH2NH2", "formula": "CH4N", "face": "IrAl(110)", "about": "Part of a network of reactions for the thermal atomic layer deposition of IrAl on itself. The slab was cut from the crystal at rev-vdW-DF2's lattice (a = 3.006 Å), and is 6.5 Å thick, with its lowest 50% of atoms held and Al and Ir outermost. In rev-vdW-DF2 it had the lowest surface energy, by only 1 to 3%, of 8 endings of 5 low-index faces that aren't polar, each in its smallest cell, at chemical potentials midway between those of the film's equilibria with its two neighbouring solids. In rev-vdW-DF2's tests of this slab with Cl, CO and an adatom, a finer k-mesh than the energies' moved an energy of adsorption by up to 0.04 eV (2.2%), a wider cell (where the site was the same) by 0.02 eV (1.0%), and more held layers by 0.08 eV (4.1%), where the percentages are of those energies' mean size.", "method": "Plane-wave PAW DFT. rev-vdW-DF2 made the structures and vibrations, from starts that learned potentials proposed, and r²SCAN+rVV10, optB88-vdW and RPBE are single points on those structures. optB88-vdW is close kin to rev-vdW-DF2, so their agreement shows little, and RPBE has no dispersion, so it binds large fragments too weakly. A star marks what is adsorbed. Each fragment is alone in its cell on a clean face, where a film that grows is crowded and rough. Energies are electronic, with no zero-point energy unless they say so. The slab is Al32Ir32, with its lowest 32 atoms held, in a cell of 1.02 nm² by 22.5 Å, with a dipole correction. Its k-mesh is 2×2 shifted for structures and 3×3 for energies, which are extrapolated from a Gaussian smearing of 0.2 eV. Each energy had a search for lower electronic states. rev-vdW-DF2's also tested for a magnet, and the other methods have spin only where it found one. Free molecules and solids were relaxed in rev-vdW-DF2 too, in cells and meshes of their own, and each method has one cutoff for them and the slab. Atoms count as bonded within 1.22 times the sum of their covalent radii plus 0.1 Å, and hollows of different stacking aren't told apart. Wavenumbers are with the slab held still, so by the reduced mass the stretch of a bond to one of its atoms is too low, by up to about half where that atom is much the lighter.", "search": "The learned potential PET-MAD relaxed 40 starts, which were made by docking it at random sites. It then tried 16 changes to the lowest. Another learned potential relaxed 96 more starts. DFT relaxed 2 of the proposed structures.", "known_errors": ["Against 9 binding energies of H, O and small molecules on Ru, Rh and Ir, derived from measurements, the mean absolute error was 0.33 eV (29% of the mean size) in rev-vdW-DF2, 0.49 (43%) in r²SCAN+rVV10, 0.33 (29%) in optB88-vdW and 0.29 (25%) in RPBE. In rev-vdW-DF2, all of them were too strong. RPBE's error is mostly that of NH₃ and two alkanes, which it binds too weakly or not at all. In rev-vdW-DF2, 7 differences between them of over 0.2 eV (0.61 on average) were 25% off, and 100% had the right sign. So rev-vdW-DF2 missed our pass mark (0.2 eV and 25%, with differences under 50% off and 85% right in sign). Trends between faces are barely tested. No measured case had a halogen, a precursor or a large ligand, or was on Mo or a compound.", "A random 75 early fragments were searched again, about three times as hard and from another seed. In rev-vdW-DF2 that found a state over 0.1 eV lower (3% of a mean formation energy) in 6 of them, by at most 0.8 eV. The larger ones among them had had about 50 to 65 starts on PET-MAD, where later ones have 112."], "formation_energy_eV": {"reaction": "CH4(g) + NH3(g) → CH2NH2* + 1.5 H2(g)", "rev-vdW-DF2": 0.35, "r²SCAN+rVV10": 0.37, "optB88-vdW": 0.35, "RPBE": 1.16, "range": "0.81 eV, 145% of their mean size (0.02 eV without RPBE)", "signs": "agree"}, "in_rev-vdW-DF2": {"bonded": "C to 1 Ir; N to 1 Al", "bonds_to_the_slab_Å": {"C1–Ir(s)": [2.15], "N4–Al(s)": [2.02]}, "own_bonds_Å": {"C1–H2": 1.1, "C1–H3": 1.1, "C1–N4": 1.51, "N4–H5": 1.03, "N4–H6": 1.03}, "bader_charge_e": -0.32, "bader_charges_e": {"C1": 0.1, "H2": 0.02, "H3": -0.0, "N4": -1.18, "H5": 0.37, "H6": 0.37}, "work_function_eV": {"clean": 5.22, "with_it": 4.36}, "d_band_centre_of_the_bonded_atoms_when_clean_eV": -1.69, "largest_move_of_a_slab_atom_Å": 0.17, "poses_and_their_eV_above_it_on_the_structures_mesh": [["C to 1 Ir; N to 1 Al", 0.0], ["C to 1 Ir; N to 1 Ir", 0.19]], "structure_Å": "C1 0.00 0.00 1.93; H2 -0.57 0.71 2.54; H3 -0.20 -1.00 2.33; N4 1.48 0.27 2.10; H5 1.62 1.23 2.45; H6 1.93 -0.38 2.75; Ir(s) -0.60 0.26 -0.12; Al(s) 2.07 0.24 0.16"}, "run_times": ["a search for a fragment's poses with the learned potential PET-MAD (70 atoms): 101 s on 16 vCPUs (Intel Xeon).", "relaxations with a learned potential, and not DFT (70 atoms): 13 s on one shared H100.", "rev-vdW-DF2 relaxation of a slab, 3 runs (64 to 70 atoms): 18 to 142 s each on 16 vCPUs (AMD EPYC, Intel Xeon).", "rev-vdW-DF2 single point on a slab, with a search for lower electronic states, 3 runs (64 to 70 atoms): 18 to 244 s each on 16 vCPUs (AMD EPYC).", "r²SCAN+rVV10 single point on a slab, with a search for lower electronic states, 2 runs (64 to 70 atoms): 67 to 236 s each on 16 vCPUs (AMD EPYC, Intel Xeon).", "optB88-vdW single point on a slab, with a search for lower electronic states, 2 runs (64 to 70 atoms): 24 to 95 s each on 16 vCPUs (AMD EPYC, Intel Xeon).", "RPBE single point on a slab, with a search for lower electronic states, 2 runs (64 to 70 atoms): 18 to 21 s each on 16 vCPUs (AMD EPYC).", "rev-vdW-DF2 force constants of an adsorbate by finite differences in the DFT code (70 atoms): 270 s on 16 vCPUs (AMD EPYC)."]}